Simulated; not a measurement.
{"formula": "Pd", "space_group": "Fm-3m", "property": "dilute substitutional solute", "of": {"solute": "Cu"}, "method": {"name": "r²SCAN supercell, relaxed in a fixed cell and corrected for its strain", "program": "dft", "known_error": "In pure non-magnetic metals, plain r²SCAN missed 22 measured heats of solution by 0.13 eV on average and up to 0.5, 32 changes of volume by 0.6 Å³ and up to 3.8, with transition metals' the worst, and 18 bindings with a vacancy by 0.07 eV and up to 0.2, and all three heats at saturation were 0.3 to 0.7 eV too high; no magnet was checked in this functional."}, "notes": ["One atom of Cu took the place of one of Pd in a ferromagnetic supercell of 48 atoms that repeats every 9.6 Å, and the atoms were relaxed in the fixed cell.", "No site between the atoms was calculated. Each relaxation kept its starting symmetry, so a lower form with less would have been missed. Zero-point motion and the entropy of vibrations are left out."], "caution": "The crystal's structure or ground state is in some doubt; see the notes after the results.", "structure": {"cell": {"a": 3.912}, "sites": [["Pd", "4a", 0, 0, 0]], "relaxed_in": "r²SCAN", "starting_structure": "a measured one from the Crystallography Open Database"}, "values": {"replaces": "Pd", "heat_of_solution_from_its_element_eV": -0.18, "heat_of_solution_at_saturation_eV": 0.06, "change_of_volume_Å3_per_solute_atom": -3.1}, "ground_state": {"method": "r²SCAN", "program": "dft", "energy_above_hull_meV_per_atom": 0, "magnetic_order": "ferromagnetic"}, "notes_on_the_results": {"notes": ["Its heat of solution is −0.18 eV, counted from fcc Cu (space group Fm-3m), so dissolving it gives off heat. At saturation the heat is 0.06 eV, with a chemical potential, counted from the element at 0 K, of −0.25 eV for Cu, in equilibrium with solid PdCu from the Materials Project. The higher that is, the less dissolves.", "Relaxing moves the nearest atoms: 12 Pd by 0.03 Å inwards on average. By the cell's stress and the host's bulk modulus, each atom of Cu would shrink the crystal by 3.1 Å³, or 21% of a mean atom's volume. The Cu has next to no moment. It changes the crystal's net moment by −1.08 μB.", "The remaining notes are on the crystal's structure and ground state.", "Learned potentials relaxed some other structures of this formula and put them higher, and DFT didn't calculate them, so one may still be lower.", "DFT often gives a metal weak moments that the real one lacks, so this one's may not be real."]}, "run_times": {"this_property": ["Choice of a supercell: 4 s on 16 vCPUs (AMD EPYC).", "r²SCAN single point, 3 runs (1 atom, 10,368 k-points, spin-polarised): 42 to 52 s each on 4 vCPUs (AMD EPYC), summing to 2.3 min.", "r²SCAN single point, 3 runs (48 atoms, spin-polarised): from 55 s (3×3×3 k-mesh) to 5.0 min (6×6×6 k-mesh) on 16 vCPUs (AMD EPYC), summing to 6.9 min.", "r²SCAN relaxation in a fixed cell, 2 runs (48 atoms, 3×3×3 k-mesh, spin-polarised): 63 s (3 steps) and 76 s (4 steps) on 16 vCPUs (AMD EPYC).", "Together these used 2.6 vCPU-hours.", "Its runs, timed or not, include those on the perfect crystal, but not any shared ones behind its elements' energies and its competing phases."]}}